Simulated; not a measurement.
{"material": "amorphous SiO₂/largely crystalline HfO₂ with an oxide layer of 75% Ga and 25% Nb", "family": "dipole layers between amorphous silica and largely crystalline hafnia", "design": {"dopant": "Nb", "codopant": "Ga", "share": 75}, "added_cations_1e14_per_cm2": {"Ga": 5.44, "Nb": 1.81}, "method": "Learned potentials made this structure. NEP89 quenched the two films, and PET-MAD relaxed them, and then, with every mass set to 25 u, melted the middle of the stack at 5000 K, held it at 3200 K for 4.5 ps, cooled it to 1400 K in 9 ps and then to 100 K, and relaxed it. r²SCAN at 500 eV (PAW, Γ point, dipole correction) then relaxed it for up to 12 steps, towards 0.12 eV/Å. Atoms tagged 0 stayed where the potentials put them, and those tagged 2 moved as one body. The undoped stacks' and crystalline oxides' values were calculated beforehand in the DFT code, with the same PAW files. A threshold shift is the vacuum step of a blank, which is the same stack with a layer of HfO₂, less this stack's.", "check_against_measurements": "This method missed its check: for six elements, differences between mean shifts were 0.32 V off, where 0.25 was allowed and predicting no change gives 0.44. That supports a large change's direction, and not its size. The other quantities are unchecked. No measured shift was compared for Ga. No measured shift was compared for Nb.", "limits": "There is no silicon channel, gate metal or fixed charge, and the layer was put at the interface by hand. The potentials have no explicit long-range electrostatics. PET-MAD's energies favour large dipoles more than r²SCAN's do, so it probably exaggerates differences between layers. The slab's free faces can set its gap. The melt's height is fixed by an assumed volume for each oxide, which the added thickness mostly repeats.", "note": "This is one small glass. Its step scatters from glass to glass by 0.6 to 1.2 V, depending on the layer, so only the mean of many is a prediction. A state's shares are as the DFT code divides it among the atoms, and another division would give other shares.", "zero_of_the_shifts": "The blank only adds HfO₂ to HfO₂, which should shift nothing, yet its vacuum step lies 0.26 ± 0.05 V from that of the stack with no layer, for an unknown cause. So the zero of these shifts is unsure by about that much, and those from the blank were mostly more negative than the measured ones.", "threshold_shift_of_all_cells_V": {"mean": 0.107, "standard_error": 0.062, "cells": 126, "mean_from_the_stack_with_no_layer": 0.369}, "r2SCAN": {"vacuum_step_hafnia_less_silica_eV": -2.28, "slab_gap_eV": 2.767, "highest_filled_state_shares": {"O": 0.95, "Si": 0.03, "Hf": 0.0, "Ga": 0.02, "Nb": 0.0}, "lowest_empty_state_shares": {"O": 0.31, "Si": 0.01, "Hf": 0.03, "Ga": 0.01, "Nb": 0.63}, "threshold_shift_V": 1.33, "largest_force_left_eV_per_angstrom": 0.031, "dopants": {"Ga": {"effective_coordination_number": 3.7, "oxygen_bond_angstrom": 1.849, "share_of_its_oxygens_on_Si": 0.33, "share_of_its_oxygens_on_Hf": 0.5}, "Nb": {"effective_coordination_number": 5.57, "oxygen_bond_angstrom": 2.019, "share_of_its_oxygens_on_Si": 0.07, "share_of_its_oxygens_on_Hf": 0.79}}, "Si_O_Si_bridges": 44, "oxygens_on_one_Si": 8, "O_O_bonds": 0}, "structure_from_the_learned_potentials": {"cell_angstrom": [10.5, 10.5, 29.0], "elements": "O O O O Si O O Si O O O Si O O Si O O Si O O O O O O O O O O Si O Si O Si O O Si O Si O O O O Si O Si O O Si O O Si Si Si O O Si O O O O O Si Si O Si Si O Si Si Si O O O O O O O O O O Hf Hf Hf Hf Hf O Hf O O Hf Hf O O O O O O O O Hf O O O Hf Hf O Hf O O Hf Hf O Hf O O Hf O O O O O O Hf O O Hf Hf Hf O O Hf Hf Hf O Hf O O O O O O O O O O O Ga O O O Ga Ga O Ga O Ga O O O O Nb Nb O O O Ga", "tags": "0100001010110000100011001011011001110111011010101010100011111110001101102121212122212111221212222211221212211112222121111221121121112222111112211111111111111111111111", "positions_angstrom": [[1.927, 1.31, 7.735], [7.897, 9.184, 12.211], [3.949, 4.829, 5.964], [0.362, 1.265, 5.614], [1.901, 1.433, 6.102], [4.692, 8.739, 5.479], [6.745, 6.717, 12.256], [2.369, 4.428, 6.093], [9.235, 1.012, 11.589], [0.579, 6.617, 7.537], [1.033, 6.362, 11.747], [5.902, 5.417, 11.795], [9.398, 4.539, 7.314], [5.057, 4.369, 8.164], [8.849, 8.543, 6.159], [2.846, 0.21, 5.587], [1.831, 9.985, 12.661], [0.757, 1.27, 8.851], [10.086, 7.746, 5.438], [2.122, 8.178, 5.958], [6.6, 0.769, 11.403], [1.398, 7.392, 14.052], [7.41, 8.107, 5.526], [7.438, 3.297, 8.54], [4.441, 5.817, 11.224], [5.612, 6.641, 6.773], [4.899, 7.891, 9.569], [2.487, 6.85, 9.72], [5.364, 5.053, 6.733], [9.318, 7.095, 12.845], [5.069, 4.478, 14.556], [6.166, 9.104, 7.598], [8.04, 3.655, 7.063], [4.254, 5.851, 14.655], [0.186, 5.376, 9.623], [9.056, 8.384, 9.341], [9.86, 1.13, 8.046], [2.127, 0.592, 11.545], [5.237, 2.58, 10.043], [0.198, 2.503, 9.852], [2.357, 2.89, 5.54], [8.463, 9.852, 9.768], [8.059, 7.583, 11.929], [6.804, 4.389, 6.252], [10.317, 2.247, 11.442], [1.598, 4.3, 7.549], [3.592, 8.214, 11.756], [5.981, 8.136, 6.29], [4.13, 8.525, 14.52], [1.528, 5.65, 5.339], [5.164, 1.098, 10.672], [9.491, 1.085, 6.459], [6.072, 3.748, 9.316], [8.904, 10.156, 6.008], [3.611, 9.394, 7.785], [0.962, 7.053, 6.02], [6.08, 4.604, 15.913], [0.108, 8.088, 9.803], [8.259, 7.35, 10.318], [1.477, 0.317, 10.018], [6.604, 4.697, 10.522], [8.039, 10.491, 11.229], [3.831, 7.188, 10.589], [8.875, 8.168, 7.733], [4.966, 9.235, 8.676], [0.256, 5.11, 8.052], [9.683, 3.458, 12.317], [0.315, 6.554, 13.154], [3.306, 9.262, 6.186], [0.939, 6.727, 10.176], [5.178, 0.085, 9.445], [8.444, 2.309, 6.239], [2.514, 6.691, 23.599], [9.519, 8.068, 19.788], [2.509, 1.442, 23.602], [2.581, 2.962, 19.734], [6.011, 9.131, 23.658], [2.611, 5.715, 19.984], [4.258, 1.482, 21.648], [7.806, 3.334, 17.979], [9.512, 5.32, 22.128], [4.262, 2.735, 23.232], [0.763, 7.984, 23.23], [8.164, 6.928, 16.3], [7.76, 7.984, 23.229], [9.53, 2.828, 19.735], [9.56, 9.635, 18.428], [9.156, 5.471, 19.997], [7.761, 1.484, 21.647], [0.762, 2.734, 23.23], [0.832, 1.868, 19.506], [2.512, 9.132, 23.661], [8.676, 2.417, 15.102], [0.763, 4.205, 21.842], [0.758, 1.483, 21.646], [2.512, 3.883, 23.659], [9.51, 6.688, 23.6], [7.759, 6.734, 21.645], [4.336, 0.081, 18.238], [2.433, 4.596, 18.274], [6.01, 6.691, 23.6], [9.512, 3.88, 23.653], [2.433, 0.417, 19.883], [2.514, 0.07, 22.133], [6.168, 9.698, 18.03], [6.011, 1.442, 23.602], [6.011, 5.32, 22.129], [6.504, 10.361, 15.873], [7.954, 0.589, 17.846], [7.727, 6.964, 19.584], [9.57, 4.425, 18.331], [7.761, 9.457, 21.842], [6.012, 0.071, 22.132], [9.512, 9.128, 23.653], [6.012, 3.882, 23.656], [7.736, 1.834, 19.544], [4.259, 6.732, 21.643], [7.366, 5.82, 17.907], [4.342, 5.829, 17.868], [5.9, 2.931, 19.477], [6.03, 5.616, 20.031], [4.261, 4.205, 21.842], [4.261, 7.982, 23.23], [6.173, 0.403, 19.914], [4.21, 3.121, 14.715], [7.762, 2.735, 23.23], [4.22, 1.711, 19.54], [3.733, 7.075, 16.112], [4.262, 9.455, 21.843], [2.585, 8.708, 16.554], [1.035, 7.337, 19.624], [4.442, 6.955, 19.58], [9.513, 0.07, 22.13], [0.765, 9.456, 21.843], [2.512, 5.32, 22.129], [7.761, 4.207, 21.841], [2.925, 8.226, 19.261], [5.31, 8.206, 16.879], [9.412, 0.311, 20.021], [0.804, 3.39, 17.986], [7.941, 8.409, 17.807], [9.512, 1.438, 23.602], [0.76, 6.731, 21.645], [6.02, 8.228, 19.525], [3.75, 0.933, 11.456], [5.84, 4.442, 13.112], [9.511, 3.648, 14.095], [0.089, 5.233, 14.174], [0.591, 0.598, 17.95], [9.948, 7.68, 16.105], [2.722, 8.552, 13.282], [7.474, 1.491, 16.108], [5.926, 2.218, 16.812], [5.851, 8.853, 15.038], [2.775, 0.976, 16.546], [4.122, 2.126, 16.204], [0.625, 5.897, 18.377], [2.174, 5.706, 16.447], [7.139, 7.618, 14.823], [1.267, 1.878, 12.09], [6.038, 4.148, 17.79], [2.393, 10.029, 17.787], [0.822, 8.785, 18.268], [9.387, 5.153, 16.388], [4.045, 3.316, 17.749], [0.483, 6.174, 15.926]]}, "structure_after_r2SCAN": {"cell_angstrom": [10.5, 10.5, 29.0], "elements": "O O O O Si O O Si O O O Si O O Si O O Si O O O O O O O O O O Si O Si O Si O O Si O Si O O O O Si O Si O O Si O O Si Si Si O O Si O O O O O Si Si O Si Si O Si Si Si O O O O O O O O O O Hf Hf Hf Hf Hf O Hf O O Hf Hf O O O O O O O O Hf O O O Hf Hf O Hf O O Hf Hf O Hf O O Hf O O O O O O Hf O O Hf Hf Hf O O Hf Hf Hf O Hf O O O O O O O O O O O Ga O O O Ga Ga O Ga O Ga O O O O Nb Nb O O O Ga", "tags": "0100001010110000100011001011011001110111011010101010100011111110001101102121212122212111221212222211221212211112222121111221121121112222111112211111111111111111111111", "positions_angstrom": [[1.927, 1.31, 7.735], [7.924, 9.294, 12.16], [3.949, 4.829, 5.964], [0.362, 1.265, 5.614], [1.901, 1.433, 6.102], [4.692, 8.739, 5.479], [6.645, 6.873, 12.168], [2.369, 4.428, 6.093], [9.247, 1.126, 11.545], [0.579, 6.617, 7.537], [1.02, 6.48, 11.692], [5.822, 5.552, 11.729], [9.398, 4.539, 7.314], [5.057, 4.369, 8.164], [8.849, 8.543, 6.159], [2.846, 0.21, 5.587], [1.719, 10.193, 12.661], [0.757, 1.27, 8.851], [10.086, 7.746, 5.438], [2.122, 8.178, 5.958], [6.606, 0.852, 11.389], [1.248, 7.586, 13.973], [7.41, 8.107, 5.526], [7.438, 3.297, 8.54], [4.341, 5.904, 11.202], [5.612, 6.641, 6.773], [4.893, 7.888, 9.555], [2.442, 6.879, 9.617], [5.364, 5.053, 6.733], [9.224, 7.138, 12.766], [4.824, 4.871, 14.446], [6.166, 9.104, 7.598], [8.04, 3.655, 7.063], [4.045, 6.268, 14.489], [0.152, 5.411, 9.618], [9.033, 8.46, 9.315], [9.86, 1.13, 8.046], [2.108, 0.748, 11.532], [5.236, 2.6, 10.015], [0.207, 2.567, 9.776], [2.357, 2.89, 5.54], [8.466, 9.942, 9.727], [7.988, 7.696, 11.863], [6.804, 4.389, 6.252], [10.314, 2.375, 11.362], [1.598, 4.3, 7.549], [3.42, 8.33, 11.621], [5.981, 8.136, 6.29], [3.938, 8.899, 14.381], [1.528, 5.65, 5.339], [5.157, 1.137, 10.664], [9.491, 1.085, 6.459], [6.074, 3.771, 9.307], [8.904, 10.156, 6.008], [3.611, 9.394, 7.785], [0.962, 7.053, 6.02], [5.783, 5.039, 15.834], [0.078, 8.155, 9.78], [8.199, 7.44, 10.265], [1.468, 0.37, 10.036], [6.542, 4.763, 10.511], [8.055, 10.599, 11.181], [3.749, 7.25, 10.518], [8.875, 8.168, 7.733], [4.966, 9.235, 8.676], [0.256, 5.11, 8.052], [9.647, 3.607, 12.187], [0.243, 6.665, 13.059], [3.306, 9.262, 6.186], [0.905, 6.784, 10.104], [5.158, 0.061, 9.493], [8.444, 2.309, 6.239], [2.238, 7.323, 23.449], [9.255, 8.683, 19.671], [2.234, 2.074, 23.452], [2.317, 3.522, 19.608], [5.736, 9.763, 23.508], [2.349, 6.302, 19.844], [3.983, 2.113, 21.498], [7.544, 3.88, 17.845], [9.237, 5.952, 21.977], [3.986, 3.366, 23.082], [0.488, 8.615, 23.079], [7.971, 7.457, 16.145], [7.485, 8.616, 23.079], [9.256, 3.412, 19.602], [9.294, 10.212, 18.296], [8.906, 6.088, 19.846], [7.486, 2.116, 21.497], [0.487, 3.365, 23.08], [0.554, 2.432, 19.352], [2.237, 9.764, 23.511], [8.439, 2.825, 14.994], [0.488, 4.837, 21.691], [0.482, 2.115, 21.496], [2.237, 4.515, 23.509], [9.235, 7.32, 23.45], [7.484, 7.366, 21.495], [4.06, 0.568, 18.103], [2.179, 5.122, 18.168], [5.735, 7.322, 23.449], [9.237, 4.511, 23.503], [2.164, 0.992, 19.74], [2.239, 0.702, 21.982], [5.891, 10.239, 17.855], [5.736, 2.073, 23.452], [5.736, 5.952, 21.978], [6.233, 10.837, 15.713], [7.691, 1.119, 17.703], [7.464, 7.551, 19.422], [9.305, 4.982, 18.202], [7.486, 10.089, 21.692], [5.736, 0.702, 21.982], [9.237, 9.76, 23.503], [5.737, 4.514, 23.506], [7.466, 2.403, 19.388], [3.984, 7.363, 21.492], [7.126, 6.365, 17.768], [4.095, 6.351, 17.752], [5.625, 3.514, 19.37], [5.761, 6.224, 19.886], [3.986, 4.837, 21.692], [3.986, 8.614, 23.079], [5.89, 0.996, 19.761], [3.913, 3.558, 14.62], [7.487, 3.366, 23.08], [3.953, 2.255, 19.372], [3.513, 7.513, 15.95], [3.986, 10.087, 21.693], [2.398, 9.185, 16.435], [0.743, 7.9, 19.455], [4.168, 7.544, 19.432], [9.238, 0.702, 21.98], [0.49, 10.088, 21.693], [2.237, 5.952, 21.979], [7.486, 4.838, 21.69], [2.627, 8.806, 19.142], [5.081, 8.686, 16.741], [9.147, 0.918, 19.879], [0.54, 3.935, 17.856], [7.721, 8.942, 17.638], [9.237, 2.07, 23.452], [0.485, 7.363, 21.495], [5.755, 8.808, 19.363], [3.746, 1.017, 11.473], [5.732, 4.68, 13.11], [9.408, 3.873, 13.936], [0.025, 5.382, 14.104], [0.312, 1.135, 17.826], [9.754, 8.136, 15.859], [2.57, 8.712, 13.138], [7.193, 1.956, 15.963], [5.666, 2.659, 16.751], [5.634, 9.288, 14.914], [2.482, 1.486, 16.451], [3.866, 2.593, 16.115], [0.377, 6.437, 18.231], [1.959, 6.168, 16.334], [6.933, 8.084, 14.658], [1.275, 2.072, 12.021], [5.778, 4.693, 17.696], [2.114, 10.514, 17.638], [0.518, 9.289, 18.042], [9.142, 5.663, 16.266], [3.784, 3.818, 17.629], [0.27, 6.614, 15.779]]}, "run_times": ["melt and quench of 2 cells with the learned potential PET-MAD, 64 runs (166 atoms): 2,062 to 4,913 s each on 4 vCPUs (AMD EPYC, Intel Xeon).", "r²SCAN relaxation, 128 runs (166 atoms): 105 to 1,262 s each on 16 vCPUs (AMD EPYC, Intel Xeon).", "HSE06 single point, 4 runs (166 atoms): 441 to 734 s each on 16 vCPUs (AMD EPYC)."]}